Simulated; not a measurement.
{"formula": "LuCoC2", "space_group": "Amm2", "property": "relaxed structure and ground state", "method": {"name": "LDA", "program": "dft", "in_general": "The crystal is relaxed with density functional theory in a plane-wave PAW code, using LDA, the local density approximation, with spin. DFT starts from a learned potential's guess (PET-MAD or PET-OMat) where that lies near the starting structure, and from the starting structure too where the guess goes far. A few collinear magnetic orders are tried wherever a moment survives, and the relaxation keeps the starting symmetry unless such an order lowers it. All this is at 0 K, for perfectly ordered crystals, without zero-point energy, spin–orbit coupling, a Hubbard U or long-range dispersion forces.", "caveats": ["Its PAW files were made for PBE, and in tests two programs' LDA formation energies typically differed by 0.01 eV per atom, and by 0.02 in oxides."]}, "structure": {"cell": {"a": 3.355, "b": 4.412, "c": 5.807}, "sites": [["Lu", "2a", 0, 0, 0], ["Co", "2b", 0.5, 0, 0.3838], ["C", "4e", 0.5, 0.1555, 0.6949]], "relaxed_in": "LDA", "starting_structure": "a calculated one from the Materials Project", "before_relaxation": {"space_group": "Amm2", "cell": {"a": 3.413, "b": 4.445, "c": 5.909}, "sites": [["Lu", "2a", 0, 0, 0], ["Co", "2b", 0.5, 0, 0.3832], ["C", "4e", 0.5, 0.1548, 0.6931]]}}, "values": {"volume_Å3_per_atom": 10.74, "density_g_per_cm3": 9.97, "formation_energy_eV_per_atom": -0.445, "band_gap_eV": 0.0, "magnetic_order": "none"}, "notes_on_the_results": {"notes": ["Relaxed LuCoC₂: space group Amm2, 4 atoms in the primitive cell, 10.74 Å³ per atom, 9.97 g/cm³", "Neighbours: Lu has 8 C at 2.53 Å, 6 Co (2 at 2.79 and 4 at 2.85 Å) and 2 Lu at 3.35 Å. Co has 4 C (2 at 1.87 and 2 at 1.93 Å) and 6 Lu (2 at 2.79 and 4 at 2.85 Å). C has 1 C at 1.37 Å, 2 Co at 1.87 and 1.93 Å and 4 Lu at 2.53 Å. The shortest Co–Co distance is 3.35 Å.", "Formation energy: −0.445 eV per atom, from hcp Lu (space group P6_3/mmc), ferromagnetic hcp Co (space group P6_3/mmc) and graphite (space group P6_3/mmc).", "Magnetism: no moments. No lower state came from starting with parallel or opposed spins.", "Band gap (LDA): none, so it is a metal. The density of states at the Fermi level, averaged over about 0.1 eV, is 0.40 per eV per atom."]}, "run_times": {"this_calculation": ["LDA single point, 12 runs: from 5 s (4 atoms, 192 k-points, spin-polarised) to 24 s (8 atoms, 384 k-points, spin-polarised, light settings) on 4 vCPUs, summing to 95 s.", "LDA relaxation (4 atoms, 900 k-points, 6 steps): 9 s on 4 vCPUs (AMD EPYC).", "LDA relaxation (4 atoms, 4,950 k-points, 5 steps): 19 s on 16 vCPUs (AMD EPYC).", "LDA single point with band energies (4 atoms, 972 k-points, bands at 726 k-points): 11 s on 4 vCPUs (AMD EPYC).", "Together these used 13 vCPU-minutes."]}}